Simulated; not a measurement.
{"formula": "Li6Pt2Cu", "space_group": "R-3m", "property": "Bader charges", "method": {"name": "r²SCAN, with Bader's analysis of the density", "program": "our DFT code", "known_error": "In our tests on over 100 crystals, our DFT code's and VASP's mean charges of an element differed by 0.01 e in the median, and by about 0.3 e at most, in perchlorates, where our DFT code's match a calculation with all the electrons."}, "notes": ["A Bader charge is not an oxidation state: in a salt it's usually smaller, and in an alloy it also counts how the atoms share the space.", "Our own script averages the atoms' charges, and gives any maximum of the density on a bond between two like atoms of a non-metal or metalloid to those atoms.", "Electrons between the atoms, as in an electride, count as an atom's unless the density has a maximum there.", "The values leave out spin–orbit coupling."], "values": {"mean_charges_e": {"Li": 0.85, "Pt": -2.08, "Cu": -0.92}, "mean_basin_volumes_Å3": {"Li": 3.4, "Pt": 36.7, "Cu": 25.5}}, "structure": {"cell": {"a": 7.317, "c": 7.738}, "sites": [["Li", "18f", 0.3315, 0, 0], ["Pt", "6c", 0, 0, 0.1743], ["Cu", "3b", 0, 0, 0.5]], "relaxed_in": "r²SCAN", "starting_structure": "a calculated one from the Alexandria database"}, "ground_state": {"method": "r²SCAN", "program": "our DFT code", "energy_above_hull_meV_per_atom": 0, "magnetic_order": "none"}, "run_times": {"this_property": ["Our DFT code, r²SCAN single point with Bader charges (9 atoms, 10×10×10 k-mesh): 21 s on 4 vCPUs (Intel Xeon)."]}}